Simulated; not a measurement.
{"formula": "ZrCoBi", "space_group": "F-43m", "property": "phonon spectrum", "method": {"name": "harmonic phonons by finite displacements in r²SCAN", "program": "The DFT code for the forces and phonopy 4.13 for the interpolation, with our own scripts for the force constants and sums", "known_error": "In our tests of r²SCAN on insulators without moments, the highest optical frequency at Γ, without any longitudinal shift, was typically 1.3% from the measured one (91 crystals) and the entropy at 298 K 1.2% (62), with nine in ten within about 6 and 4%, but one soft polar mode was 30% too low."}, "notes": ["The force constants are from frozen waves at 8 distinct wavevectors, on a superlattice that is at least 17 Å across.", "The LO–TO splitting is from Born charges and ε∞ found by perturbation theory with r²SCAN.", "The optical frequencies at Γ are without the shift of the longitudinal modes.", "The sums over the modes are given whether or not the crystal survives to each temperature, and leave out anharmonicity and thermal expansion.", "An instability between the calculated wavevectors could be missed, as could a weak one to a uniform strain.", "The Debye temperature is that of a Debye spectrum with the same mean frequency, and can lie far from the usual one, which rests on the sound waves.", "The dispersion's lines are in the reciprocal axes of the conventional cell, and run from Γ up to the wave that doubles the primitive cell. A point with * is interpolated, which is least sure for the lowest branches, and can make a real mode imaginary. At ζ = 0 the longitudinal modes have their shift for that direction.", "The vibrations are calculated without spin–orbit coupling, which can shift them with such heavy atoms."], "caution": "The crystal's structure or ground state is in some doubt; see the notes after the results.", "values": {"has_imaginary_modes": false, "highest_frequency_cm-1": 267, "optical_frequencies_at_gamma_cm-1": [177, 177, 177, 218, 218, 218], "highest_longitudinal_frequency_at_gamma_cm-1": 267, "frequencies_at_zone_boundary_cm-1": {"X": [76, 78, 78, 187, 187, 201, 201, 210, 244], "L": [103, 103, 128, 160, 160, 189, 205, 205, 243]}, "dispersion_cm-1": {"(ζ, 0, 0)": {"ζ = 0": [0, 0, 0, 177, 177, 177, 218, 218, 267], "ζ = 1/4*": [30, 30, 67, 168, 179, 179, 216, 216, 266], "ζ = 1/2": [56, 56, 114, 153, 183, 183, 210, 210, 263], "ζ = 3/4*": [72, 72, 93, 187, 187, 187, 203, 203, 254], "ζ = 1": [76, 78, 78, 187, 187, 201, 201, 210, 244]}, "(ζ, ζ, 0)": {"ζ = 0": [0, 0, 0, 177, 177, 177, 218, 218, 267], "ζ = 1/4*": [44, 58, 83, 169, 172, 181, 214, 214, 263], "ζ = 1/2": [73, 103, 121, 154, 170, 194, 206, 213, 245], "ζ = 3/4*": [77, 93, 98, 174, 188, 198, 201, 215, 234], "ζ = 1": [76, 78, 78, 187, 187, 201, 201, 210, 244]}, "(ζ, ζ, ζ)": {"ζ = 0": [0, 0, 0, 177, 177, 177, 218, 218, 267], "ζ = 1/8*": [33, 33, 52, 175, 175, 177, 216, 216, 266], "ζ = 1/4": [65, 65, 95, 171, 171, 177, 212, 212, 260], "ζ = 3/8*": [91, 91, 121, 164, 164, 182, 207, 207, 250], "ζ = 1/2": [103, 103, 128, 160, 160, 189, 205, 205, 243]}}, "density_of_states": {"bin_width_cm-1": 20, "percent_of_modes": [0, 1, 2, 8, 12, 10, 1, 3, 14, 16, 22, 4, 6, 1]}, "mean_frequency_cm-1": 163, "mean_frequency_by_element_cm-1": {"Zr": 172, "Co": 202, "Bi": 114}, "debye_temperature_of_the_mean_frequency_K": 312, "widest_gap_cm-1": 25, "branch_groups": [{"branches": 3, "range_cm-1": [0, 128], "kinetic_energy_percent": {"Bi": 77, "Zr": 16}}, {"branches": 5, "range_cm-1": [153, 222], "kinetic_energy_percent": {"Zr": 47, "Co": 39, "Bi": 13}}, {"branches": 1, "range_cm-1": [228, 267], "kinetic_energy_percent": {"Co": 81, "Zr": 16}}], "zero_point_energy_meV_per_atom": 30.3, "vibrational_free_energy_meV_per_atom": {"50 K": 30, "100 K": 26, "200 K": 7, "298 K": -23, "600 K": -157, "1000 K": -395}, "vibrational_entropy_J_per_K_mol_atoms": {"50 K": 3.2, "100 K": 11.1, "200 K": 24.5, "298 K": 33.7, "600 K": 50.6, "1000 K": 63.2}, "isochoric_heat_capacity_J_per_K_mol_atoms": {"50 K": 6.9, "100 K": 16.0, "200 K": 22.0, "298 K": 23.6, "600 K": 24.6, "1000 K": 24.8}, "isochoric_specific_heat_at_298_K_J_per_g_K": 0.197, "mean_on_site_force_constant_N_per_m": {"Zr": 170, "Co": 148, "Bi": 186}, "rms_displacement_along_one_axis_at_298_K_Å": {"Zr": 0.067, "Co": 0.069, "Bi": 0.066}, "rms_displacement_along_one_axis_at_0_K_Å": {"Zr": 0.035, "Co": 0.039, "Bi": 0.029}}, "measured": ["Measured: Debye temperature 314 K (polycrystal, 295 K, from elastic constants, ultrasonic speeds of sound)."], "structure": {"cell": {"a": 6.184}, "sites": [["Zr", "4a", 0, 0, 0], ["Co", "4c", 0.25, 0.25, 0.25], ["Bi", "4b", 0.5, 0.5, 0.5]], "relaxed_in": "r²SCAN", "starting_structure": "a calculated one from the Materials Project"}, "ground_state": {"method": "r²SCAN", "program": "dft", "energy_above_hull_meV_per_atom": 0, "magnetic_order": "none"}, "notes_on_the_results": {"notes": ["The zone's boundary is listed only where a wave doubles the cell. The softest mode there has 71% of its kinetic energy on Bi and 29% on Zr, and moves the atoms mostly along the wavevector.", "The remaining notes are on the crystal's structure and ground state.", "Spin–orbit coupling narrows the gap in r²SCAN little, if at all. In our tests on such compounds of Pb, Bi or Po, that gap was typically 20 to 30% narrower than HSE06's, which may itself be too wide."]}, "run_times": {"this_property": ["r²SCAN single point, 8 runs: from 8 s (3 atoms, 8×8×8 k-mesh) to 33 s (6 atoms, 256 k-points) on 4 vCPUs (AMD EPYC), summing to 2.6 min.", "r²SCAN single point, 16 runs (12 atoms, 128 k-points): 17 to 23 s each on 16 vCPUs (AMD EPYC), summing to 5.1 min.", "r²SCAN DFPT permittivity and Born charges with their ground state (3 atoms, 6×6×6 k-mesh, further k-points of its own for the field's response): 10 s on 4 vCPUs (AMD EPYC).", "phonopy, phonon spectrum and thermal properties from given force constants (3 atoms): 2 s on 4 vCPUs (AMD EPYC).", "phonopy, phonon density of states from given force constants (3 atoms): 2 s on 4 vCPUs (AMD EPYC).", "phonopy, phonon dispersion from given force constants (3 atoms): 2 s on 4 vCPUs (AMD EPYC).", "Together these used 93 vCPU-minutes."]}}